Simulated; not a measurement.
{"formula": "Ba2V2O7", "space_group": "P-1", "property": "Seebeck coefficient against doping and temperature", "of": {"carriers": "electrons"}, "method": {"name": "Boltzmann equation at a constant relaxation time, on r²SCAN's bands with spin–orbit coupling", "program": "The DFT code and BoltzTraP2 26.3.1", "known_error": "In our only tests with gaps over 1 eV in r²SCAN, on three oxides and TiCoSb, whose gaps reach 2.2 eV, it fell short of all 14 measured coefficients, typically by a third. Our checks add no k-points between the lines that a note describes, so a value can occasionally be off by several times what they show, above all where many bands cross near an edge, as in a supercell."}, "notes": ["Each mass is that of one parabolic band with as many electrons and the same conductivity or Seebeck coefficient.", "The values without an axis are for grains of all orientations side by side. In so low a symmetry the axes are the conductivity's principal ones, which are found anew at each doping and temperature.", "While one sign of carrier conducts, the coefficient depends on how the relaxation time changes with energy, and not on its length. The second set of values has scattering in proportion to the density of states, which in doped crystals missed measurements by more, nearly always falling short, and sometimes had the wrong sign.", "Doping only moves the Fermi level in the static crystal's bands, which is crude at 10²¹ per cm³. Phonon drag and polarons are left out, and whether the crystal can be so doped or so heated isn't calculated.", "The remaining notes are on the crystal's structure and ground state.", "In our tests on thirteen oxides of pentavalent V, the gap in r²SCAN was from 13% narrower than the measured one to 30% wider, and more often wider."], "caution": "Some of these results are doubtful; see the notes after them.", "structure": {"cell": {"a": 7.336, "b": 7.344, "c": 13.572, "alpha": 80.76, "beta": 87.63, "gamma": 89.63}, "sites": [["Ba", "2i", 0.0862, 0.3308, 0.1575], ["Ba", "2i", 0.2289, 0.741, 0.3449], ["Ba", "2i", 0.3304, 0.2844, 0.8581], ["Ba", "2i", 0.3605, 0.8702, 0.6417], ["V", "2i", 0.1575, 0.8092, 0.0841], ["V", "2i", 0.1719, 0.1961, 0.4134], ["V", "2i", 0.2301, 0.401, 0.6035], ["V", "2i", 0.4331, 0.8027, 0.8943], ["O", "2i", 0.0049, 0.3233, 0.9541], ["O", "2i", 0.0076, 0.1195, 0.3478], ["O", "2i", 0.0563, 0.9516, 0.1535], ["O", "2i", 0.091, 0.2854, 0.5248], ["O", "2i", 0.0937, 0.4421, 0.7008], ["O", "2i", 0.2911, 0.6627, 0.1585], ["O", "2i", 0.2951, 0.3525, 0.3357], ["O", "2i", 0.2977, 0.9229, 0.9782], ["O", "2i", 0.2992, 0.6676, 0.8362], ["O", "2i", 0.3145, 0.0166, 0.4474], ["O", "2i", 0.3133, 0.5977, 0.5392], ["O", "2i", 0.3974, 0.2601, 0.6536], ["O", "2i", 0.3973, 0.3172, 0.0476], ["O", "2i", 0.4801, 0.033, 0.1957]], "relaxed_in": "r²SCAN", "starting_structure": "a calculated one from the Materials Project"}, "values": {"net_doping_per_cm3": [1e+18, 1e+19, 1e+20, 1e+21], "seebeck_coefficient_microvolt_per_K": {"300 K": [-740, -542, -344, -149], "600 K": [-801, -603, -405, -206], "900 K": [-835, -637, -438, -240]}, "seebeck_coefficient_with_scattering_by_density_of_states_microvolt_per_K": {"300 K": [-710, -511, -313, -119], "600 K": [-774, -576, -378, -179], "900 K": [-813, -614, -416, -217]}, "seebeck_coefficient_by_axis_microvolt_per_K": {"best conducting": {"300 K": [-718, -519, -321, -128], "600 K": [-786, -587, -389, -192], "900 K": [-823, -625, -426, -228]}, "second": {"300 K": [-787, -589, -390, -183], "600 K": [-820, -621, -422, -220], "900 K": [-847, -648, -450, -250]}, "third": {"300 K": [null, null, null, null], "600 K": [null, null, null, null], "900 K": [null, null, null, null]}}, "conductivity_over_relaxation_time_1e18_per_ohm_m_s": {"300 K": [0.002, 0.02, 0.2, 1.7], "600 K": [0.0011, 0.011, 0.1, 0.94], "900 K": [0.00066, 0.0066, 0.066, 0.61]}, "conductivity_over_relaxation_time_by_axis_1e18_per_ohm_m_s": {"best conducting": {"300 K": [0.0042, 0.042, 0.41, 3.2], "600 K": [0.0019, 0.019, 0.19, 1.6], "900 K": [0.0011, 0.011, 0.11, 1.0]}, "second": {"300 K": [0.0013, 0.013, 0.13, 1.3], "600 K": [0.00088, 0.0088, 0.087, 0.81], "900 K": [0.00059, 0.0059, 0.059, 0.55]}, "third": {"300 K": [null, null, null, null], "600 K": [null, null, null, null], "900 K": [null, null, null, null]}}, "fermi_level_above_the_conduction_band_bottom_eV": {"300 K": [-0.18, -0.12, -0.06, 0.01], "600 K": [-0.41, -0.29, -0.17, -0.05], "900 K": [-0.66, -0.48, -0.3, -0.12]}, "conductivity_mass_in_electron_masses": {"300 K": [14, 14, 14, 17], "600 K": [27, 27, 27, 30], "900 K": [42, 42, 43, 46]}, "seebeck_mass_in_electron_masses": {"300 K": [6.7, 6.7, 6.7, 6.1], "600 K": [5.4, 5.4, 5.4, 5.1], "900 K": [4.7, 4.7, 4.7, 4.5]}, "highest_power_factor_over_relaxation_time_1e10_W_per_m_K2_s": {"300 K": 3.9, "600 K": 4.0, "900 K": 3.5}, "doping_at_that_power_factor_per_cm3": {"300 K": 6e+20, "600 K": 1e+21, "900 K": 1e+21}, "seebeck_coefficient_at_that_power_factor_microvolt_per_K": {"300 K": -187, "600 K": -206, "900 K": -240}, "gap_of_these_bands_eV": 3.92}, "ground_state": {"method": "r²SCAN", "program": "dft", "energy_above_hull_meV_per_atom": 0, "magnetic_order": "none"}, "notes_on_the_results": {"notes": ["The electrons are so heavy that they may hop rather than move in bands, which the calculation assumes.", "The bands have a gap of 3.92 eV, against a gap of 3.92 eV without spin–orbit coupling.", "The sums count the calculated bands' states within 1.2 eV of the band edges, with BoltzTraP2's limit on the Fermi function's argument (fd._FD_XMAX) set to 60. For the second set, our script finds the mean squared velocity at each energy in bins of 0.005 meV, on up to eight randomly shifted k-meshes.", "BoltzTraP2 interpolated the bands from 242 k-points that symmetry leaves distinct, and misses further points near the edges by about 2 meV. The crystal's lattice planes lie up to 13.4 Å apart, so each k-point near a band edge was put on a line of 16 across the zone, at right angles to those planes. As a check, the sums were repeated with lines of half as many, and with a Fourier series that is smoother from one line to the next, each time with other random shifts. That changes the given tables of Seebeck coefficients and conductivities by 4% or less, with a coefficient's size taken as at least 86 μV/K and at most 500. Any that it changes by over 5%, or doesn't give, is null, as is an axis's coefficient wherever its conductivity is. So is any mass or power factor that rests on one, or itself changes by over 10%, or whose best doping isn't settled.", "The highest power factor is sought among the dopings of 10¹⁷ to 10²¹ per cm³ that give the coefficient the carriers' own sign, and leave the Fermi level within 0.5 eV of the gap. At 600 and 900 K it is still rising at one of those limits.", "The remaining notes are on the crystal's structure and ground state.", "Learned potentials relaxed some other structures of this formula and put them higher, and DFT didn't calculate them, so one may still be lower."]}, "run_times": {"this_property": ["r²SCAN+SOC single point with band energies, 2 runs (44 atoms, 18 k-points): 78 s (bands at 31 k-points) and 96 s (bands at 40 k-points) on 16 vCPUs (AMD EPYC).", "r²SCAN+SOC single point with band energies, 2 runs (44 atoms, 18 k-points): 4.3 min (bands at 109 k-points) and 15 min (bands at 108 k-points) on 16 vCPUs (Intel Xeon).", "BoltzTraP2, band interpolation and Boltzmann transport, 3 runs (44 atoms, 45 bands): from 60 s (122 irreducible k-points) to 77 s (242 irreducible k-points) on 4 vCPUs (AMD EPYC), summing to 3.5 min.", "Together these used 6.1 vCPU-hours."]}}